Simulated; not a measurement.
{"material": "amorphous SiO₂/largely crystalline HfO₂ with an oxide layer of 50% Al and 50% Ce, at 10.9×10¹⁴ cations/cm²", "family": "thinner and thicker dipole layers between amorphous silica and largely crystalline hafnia", "design": {"dopant": "Al", "codopant": "Ce", "share": 50, "cations": 12}, "added_cations_1e14_per_cm2": {"Al": 5.44, "Ce": 5.44}, "method": "Learned potentials made this structure. NEP89 quenched the two films, and PET-MAD relaxed them, and then, with every mass set to 25 u, melted the middle of the stack at 5000 K, held it at 3200 K for 4.5 ps, cooled it to 1400 K in 9 ps and then to 100 K, and relaxed it. r²SCAN at 500 eV (PAW, Γ point, dipole correction) then relaxed it for up to 12 steps, towards 0.12 eV/Å. Atoms tagged 0 stayed where the potentials put them, and those tagged 2 moved as one body. The undoped stacks' and crystalline oxides' values were calculated beforehand in the DFT code, with the same PAW files. A threshold shift is the vacuum step of a blank, which is the same stack with a layer of HfO₂, less this stack's. The blank's layer has as many cations as this one. What HSE06 adds to the blank is taken from a blank with eight. No cell was tested for whether bonds still join the silica to the hafnia.", "check_against_measurements": "At this dose the method failed its check. With La, Al and Y, mean shifts from the blank were 0.37 V off, where predicting no shift gives 0.29, though the three came out in the measured order. From the stack with no layer, which wasn't the check's zero, they were 0.20 V off. The measured values were interpolated or scaled from other doses, and the other elements and quantities are unchecked at this one. Measured with Al alone, in other stacks: +40 mV for each 10¹⁴/cm² (Suarez-Segovia et al., IEEE Electron Device Letters), and +0.12 V for 0.56 nm of its oxide (Zheng et al., IEEE Transactions on Electron Devices, 2022). No measured shift was compared for Ce.", "limits": "There is no silicon channel, gate metal or fixed charge, and the layer was put at the interface by hand. The potentials have no explicit long-range electrostatics. PET-MAD's energies favour large dipoles more than r²SCAN's do, so it probably exaggerates differences between layers. The slab's free faces can set its gap. The melt's height is fixed by an assumed volume for each oxide, which the added thickness mostly repeats.", "note": "This is one small glass. Its step scatters from glass to glass by 0.6 to 1.2 V, depending on the layer, so only the mean of many is a prediction. A state's shares are as the DFT code divides it among the atoms, and another division would give other shares.", "zero_of_the_shifts": "The blank only adds HfO₂ to HfO₂, which should shift nothing, yet its vacuum step lies 0.41 ± 0.05 V from that of the stack with no layer, for an unknown cause. So the zero of these shifts is unsure by about that much, and those from the blank were mostly more negative than the measured ones.", "threshold_shift_of_all_cells_V": {"mean": -0.475, "standard_error": 0.065, "cells": 122, "mean_from_the_stack_with_no_layer": -0.058}, "r2SCAN": {"vacuum_step_hafnia_less_silica_eV": -1.346, "slab_gap_eV": 1.309, "highest_filled_state_shares": {"O": 0.89, "Si": 0.0, "Hf": 0.02, "Al": 0.01, "Ce": 0.08}, "lowest_empty_state_shares": {"O": 0.03, "Si": 0.0, "Hf": 0.0, "Al": 0.0, "Ce": 0.97}, "threshold_shift_V": -0.678, "largest_force_left_eV_per_angstrom": 0.093, "dopants": {"Al": {"effective_coordination_number": 4.18, "oxygen_bond_angstrom": 1.797, "share_of_its_oxygens_on_Si": 0.38, "share_of_its_oxygens_on_Hf": 0.54}, "Ce": {"effective_coordination_number": 4.51, "oxygen_bond_angstrom": 2.2, "share_of_its_oxygens_on_Si": 0.36, "share_of_its_oxygens_on_Hf": 0.36}}, "Si_O_Si_bridges": 40, "oxygens_on_one_Si": 16, "O_O_bonds": 0}, "structure_from_the_learned_potentials": {"cell_angstrom": [10.5, 10.5, 30.0], "elements": "O Si Si Si O O O Si O O O O O O O Si O O Si Si O O Si O O Si O O Si O Si O Si O Si O O O Si O O O O O Si Si O O O Si O O O O Si O O Si O O O O O Si O Si O Si Si Si O O O O O Hf O Hf O O Hf Hf Hf Hf Hf O O O Hf O O O O Hf O Hf O O O O O O O O O O O O O Hf O Hf Hf O Hf Hf O O O O Hf Hf O O O Hf O O Hf O Hf Hf Hf O O O Hf O O O O Hf O O O O O O O Al O O Ce O O O O O O Ce O Al Al Al O O O Ce Al O Ce Ce Ce O Al O O", "tags": "111010100110101011000100100011101000011111101111011010101000010100111010111121111111212121222221221212221222122122211111211122211122221122122121111111111111111111111111111111111", "positions_angstrom": [[3.958, 9.19, 10.424], [7.452, 8.707, 10.193], [2.703, 8.2, 10.804], [6.634, 8.382, 7.335], [7.108, 5.049, 18.928], [3.826, 2.789, 8.65], [8.921, 6.916, 12.452], [9.465, 2.589, 8.103], [0.504, 2.255, 7.639], [8.249, 7.385, 14.866], [2.927, 6.671, 10.246], [0.215, 10.23, 7.596], [6.955, 7.242, 10.629], [9.564, 5.928, 5.915], [4.905, 1.152, 10.928], [0.152, 10.073, 5.961], [2.009, 4.36, 9.758], [8.024, 4.984, 10.946], [8.408, 1.641, 5.666], [4.251, 2.934, 7.11], [5.741, 6.997, 7.337], [10.094, 0.092, 19.082], [5.97, 5.375, 7.258], [7.142, 5.053, 6.194], [6.63, 9.721, 11.17], [5.689, 0.572, 5.928], [8.088, 7.968, 6.792], [10.138, 7.206, 8.226], [1.194, 1.186, 11.285], [1.898, 5.117, 12.29], [7.493, 3.931, 9.824], [8.391, 1.663, 7.301], [3.147, 3.259, 10.062], [6.766, 9.087, 8.777], [2.854, 0.858, 5.974], [1.548, 0.157, 5.302], [4.211, 0.313, 5.258], [0.798, 0.848, 9.755], [10.443, 7.752, 9.734], [5.445, 2.632, 13.204], [6.646, 2.926, 10.743], [9.097, 8.637, 10.149], [4.303, 3.764, 11.141], [4.683, 4.481, 6.811], [7.584, 6.297, 11.778], [5.036, 10.085, 11.268], [6.431, 6.201, 12.957], [8.747, 2.834, 9.562], [3.076, 2.492, 6.049], [5.358, 2.554, 11.578], [0.296, 6.344, 10.512], [6.43, 4.784, 8.694], [4.268, 8.703, 17.055], [9.149, 4.119, 7.706], [9.305, 7.858, 13.752], [2.651, 0.53, 7.584], [1.567, 5.182, 20.62], [9.586, 7.378, 6.692], [9.504, 0.503, 5.267], [8.792, 3.213, 5.267], [6.974, 1.133, 5.077], [2.482, 2.136, 11.02], [6.045, 9.573, 6.422], [4.39, 9.631, 14.312], [5.433, 1.809, 6.965], [8.686, 4.574, 6.212], [0.373, 7.758, 14.138], [8.277, 2.221, 16.001], [1.754, 5.639, 10.749], [1.196, 0.878, 8.218], [5.61, 8.628, 14.698], [10.424, 8.464, 5.795], [8.376, 2.745, 21.201], [2.018, 5.375, 17.84], [8.197, 9.27, 16.993], [8.346, 6.602, 19.627], [10.14, 1.327, 23.108], [3.218, 3.953, 20.859], [4.864, 5.203, 20.621], [6.521, 7.667, 19.379], [8.349, 1.399, 19.595], [10.204, 4.154, 20.797], [10.118, 9.311, 20.798], [6.602, 9.269, 20.766], [6.64, 5.106, 24.496], [8.426, 5.269, 21.106], [4.891, 9.058, 24.86], [4.974, 2.732, 21.315], [4.891, 7.69, 23.39], [1.711, 7.931, 17.495], [3.136, 3.855, 22.91], [6.64, 6.574, 23.102], [10.143, 3.855, 22.913], [10.139, 5.104, 24.499], [3.138, 1.326, 23.105], [6.181, 4.704, 16.987], [4.887, 3.808, 24.861], [1.392, 9.054, 24.862], [6.501, 2.427, 19.373], [10.139, 6.574, 23.106], [4.908, 7.969, 21.272], [1.392, 3.808, 24.873], [1.389, 0.997, 24.923], [8.39, 1.001, 24.922], [4.789, 0.778, 17.9], [8.386, 6.252, 24.92], [6.647, 3.853, 22.913], [4.891, 0.999, 24.915], [7.015, 10.388, 19.114], [4.89, 2.44, 23.389], [6.647, 9.103, 22.907], [1.395, 1.403, 19.644], [1.389, 7.689, 23.387], [1.389, 6.251, 24.92], [8.39, 7.691, 23.388], [1.23, 6.799, 19.204], [4.808, 10.459, 20.615], [2.842, 9.212, 14.691], [1.371, 2.748, 21.289], [9.958, 7.904, 19.272], [10.14, 10.351, 24.493], [3.106, 9.16, 20.74], [3.271, 2.399, 19.575], [0.438, 10.154, 16.252], [3.142, 6.575, 23.106], [6.642, 10.354, 24.492], [10.142, 9.104, 22.906], [8.43, 0.02, 21.097], [6.65, 3.987, 20.721], [8.342, 7.96, 21.242], [1.389, 2.442, 23.396], [8.392, 2.444, 23.394], [3.139, 10.351, 24.492], [8.395, 3.809, 24.871], [2.978, 3.743, 14.332], [1.301, 8.631, 10.019], [3.139, 5.103, 24.497], [6.643, 1.325, 23.102], [1.319, 10.47, 21.124], [4.892, 6.251, 24.923], [8.393, 9.058, 24.863], [3.318, 6.895, 16.956], [3.139, 9.103, 22.905], [1.319, 7.925, 21.134], [9.468, 2.148, 14.922], [10.043, 5.391, 19.035], [7.95, 3.728, 16.519], [2.528, 10.214, 19.039], [0.411, 4.587, 15.452], [4.93, 6.75, 19.682], [10.167, 2.704, 19.377], [1.52, 1.879, 17.621], [0.814, 3.546, 13.644], [2.66, 7.904, 12.379], [4.588, 10.008, 12.794], [9.088, 9.444, 13.422], [3.273, 7.454, 19.484], [8.738, 1.384, 17.375], [5.828, 5.986, 15.537], [4.247, 4.969, 13.713], [4.524, 0.506, 15.2], [4.89, 1.478, 19.585], [2.086, 7.727, 13.985], [5.418, 2.022, 14.906], [4.786, 5.901, 18.013], [1.54, 1.723, 14.457], [3.03, 6.55, 14.951], [0.19, 0.221, 14.006], [9.601, 10.25, 17.357], [5.138, 3.429, 15.91], [0.524, 3.828, 17.295], [2.625, 10.31, 16.925], [6.255, 9.942, 17.047], [6.953, 1.394, 15.51], [6.59, 7.163, 14.507], [1.434, 10.392, 12.189], [0.096, 2.035, 12.152]]}, "structure_after_r2SCAN": {"cell_angstrom": [10.5, 10.5, 30.0], "elements": "O Si Si Si O O O Si O O O O O O O Si O O Si Si O O Si O O Si O O Si O Si O Si O Si O O O Si O O O O O Si Si O O O Si O O O O Si O O Si O O O O O Si O Si O Si Si Si O O O O O Hf O Hf O O Hf Hf Hf Hf Hf O O O Hf O O O O Hf O Hf O O O O O O O O O O O O O Hf O Hf Hf O Hf Hf O O O O Hf Hf O O O Hf O O Hf O Hf Hf Hf O O O Hf O O O O Hf O O O O O O O Al O O Ce O O O O O O Ce O Al Al Al O O O Ce Al O Ce Ce Ce O Al O O", "tags": "111010100110101011000100100011101000011111101111011010101000010100111010111121111111212121222221221212221222122122211111211122211122221122122121111111111111111111111111111111111", "positions_angstrom": [[3.996, 9.201, 10.366], [7.477, 8.735, 10.176], [2.738, 8.209, 10.728], [6.634, 8.382, 7.335], [7.024, 5.11, 18.794], [3.826, 2.789, 8.65], [8.878, 6.97, 12.415], [9.465, 2.589, 8.103], [0.504, 2.255, 7.639], [8.162, 7.306, 14.834], [2.961, 6.669, 10.182], [0.215, 10.23, 7.596], [6.966, 7.263, 10.555], [9.564, 5.928, 5.915], [4.952, 1.192, 10.89], [0.152, 10.073, 5.961], [1.979, 4.349, 9.73], [8.093, 5.041, 10.864], [8.408, 1.641, 5.666], [4.251, 2.934, 7.11], [5.741, 6.997, 7.337], [10.006, 0.183, 18.969], [5.97, 5.375, 7.258], [7.142, 5.053, 6.194], [6.653, 9.738, 11.166], [5.689, 0.572, 5.928], [8.088, 7.968, 6.792], [10.138, 7.206, 8.226], [1.18, 1.176, 11.273], [1.956, 5.141, 12.224], [7.502, 3.953, 9.81], [8.391, 1.663, 7.301], [3.121, 3.251, 10.042], [6.766, 9.087, 8.777], [2.854, 0.858, 5.974], [1.548, 0.157, 5.302], [4.211, 0.313, 5.258], [0.783, 0.844, 9.748], [10.46, 7.787, 9.71], [5.371, 2.71, 13.198], [6.652, 3.037, 10.816], [9.125, 8.673, 10.143], [4.269, 3.785, 11.109], [4.683, 4.481, 6.811], [7.579, 6.318, 11.704], [5.061, 10.116, 11.219], [6.382, 6.204, 12.833], [8.726, 2.823, 9.556], [3.076, 2.492, 6.049], [5.346, 2.597, 11.581], [0.327, 6.393, 10.511], [6.43, 4.784, 8.694], [4.187, 8.798, 16.918], [9.149, 4.119, 7.706], [9.192, 7.896, 13.74], [2.651, 0.53, 7.584], [1.464, 5.254, 20.458], [9.586, 7.378, 6.692], [9.504, 0.503, 5.267], [8.792, 3.213, 5.267], [6.974, 1.133, 5.077], [2.479, 2.116, 11.003], [6.045, 9.573, 6.422], [4.345, 9.645, 14.233], [5.433, 1.809, 6.965], [8.686, 4.574, 6.212], [0.286, 7.895, 14.05], [8.213, 2.294, 15.88], [1.767, 5.658, 10.684], [1.196, 0.878, 8.218], [5.535, 8.59, 14.591], [10.424, 8.464, 5.795], [8.277, 2.842, 21.05], [1.949, 5.427, 17.728], [8.145, 9.356, 16.853], [8.246, 6.686, 19.488], [10.039, 1.426, 22.964], [3.115, 4.044, 20.718], [4.762, 5.288, 20.459], [6.422, 7.751, 19.233], [8.251, 1.484, 19.467], [10.099, 4.247, 20.669], [10.016, 9.393, 20.666], [6.504, 9.349, 20.626], [6.539, 5.204, 24.353], [8.326, 5.37, 20.976], [4.79, 9.156, 24.717], [4.872, 2.82, 21.167], [4.79, 7.788, 23.247], [1.58, 7.954, 17.35], [3.034, 3.954, 22.767], [6.538, 6.672, 22.958], [10.042, 3.954, 22.77], [10.038, 5.203, 24.356], [3.037, 1.425, 22.962], [6.064, 4.716, 16.883], [4.786, 3.907, 24.718], [1.291, 9.153, 24.719], [6.395, 2.499, 19.232], [10.038, 6.673, 22.962], [4.809, 8.05, 21.12], [1.291, 3.906, 24.73], [1.288, 1.096, 24.779], [8.288, 1.1, 24.778], [4.651, 0.847, 17.774], [8.285, 6.351, 24.776], [6.546, 3.952, 22.77], [4.79, 1.098, 24.771], [6.926, 10.46, 18.972], [4.789, 2.538, 23.246], [6.546, 9.202, 22.764], [1.29, 1.483, 19.534], [1.288, 7.788, 23.244], [1.288, 6.35, 24.777], [8.289, 7.79, 23.245], [1.124, 6.901, 19.06], [4.71, 10.547, 20.469], [2.785, 9.282, 14.603], [1.271, 2.838, 21.154], [9.847, 7.998, 19.136], [10.039, 10.45, 24.35], [3.009, 9.252, 20.588], [3.166, 2.478, 19.445], [0.377, 10.25, 16.159], [3.04, 6.674, 22.962], [6.541, 10.453, 24.349], [10.041, 9.202, 22.763], [8.331, 0.118, 20.968], [6.545, 4.072, 20.58], [8.24, 8.053, 21.096], [1.288, 2.541, 23.253], [8.291, 2.542, 23.251], [3.038, 10.449, 24.349], [8.294, 3.908, 24.728], [3.012, 3.838, 14.255], [1.342, 8.649, 9.943], [3.038, 5.202, 24.354], [6.542, 1.424, 22.959], [1.223, 10.561, 21.006], [4.79, 6.35, 24.78], [8.292, 9.156, 24.72], [3.222, 6.996, 16.83], [3.038, 9.201, 22.762], [1.22, 8.014, 20.978], [9.415, 2.218, 14.804], [9.945, 5.477, 18.894], [7.86, 3.807, 16.361], [2.41, 10.293, 18.897], [0.355, 4.656, 15.341], [4.829, 6.841, 19.535], [10.078, 2.796, 19.249], [1.426, 1.992, 17.505], [0.821, 3.508, 13.626], [2.67, 7.888, 12.307], [4.543, 10.038, 12.72], [8.89, 9.472, 13.466], [3.177, 7.549, 19.327], [8.694, 1.481, 17.258], [5.653, 5.887, 15.322], [4.044, 5.168, 13.419], [4.506, 0.523, 15.113], [4.782, 1.568, 19.452], [1.999, 7.841, 13.894], [5.342, 2.09, 14.884], [4.718, 6.022, 17.858], [1.531, 1.722, 14.455], [2.915, 6.626, 14.82], [0.052, 0.229, 13.956], [9.536, 10.332, 17.255], [5.035, 3.312, 16.084], [0.419, 3.951, 17.222], [2.594, 10.546, 16.784], [6.174, 9.977, 16.933], [6.908, 1.447, 15.388], [6.504, 7.108, 14.417], [1.371, 10.376, 12.174], [0.083, 2.048, 12.108]]}, "run_times": ["melt and quench of 2 cells with the learned potential PET-MAD, 64 runs (177 atoms): 2,208 to 4,843 s each on 4 vCPUs (AMD EPYC, Intel Xeon).", "r²SCAN relaxation, 127 runs (177 atoms): 506 to 12,526 s each on 16 vCPUs (AMD EPYC, Intel Xeon).", "HSE06 single point, 4 runs (177 atoms): 598 to 713 s each on 16 vCPUs (AMD EPYC).", "r²SCAN relaxation, with no result as it passed its time limit: 21,604 s on 16 vCPUs (AMD EPYC)."]}